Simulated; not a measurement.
{"material": "amorphous Si₂₉B₂₈Al₂₇Zr₁₆ oxynitride with 19% N", "family": "silicate glasses and oxynitrides", "design": {"base": "Al", "second": "Si", "second_percent": 29, "third": "Zr", "third_percent": 16, "fourth": "B", "fourth_percent": 28, "nitrogen": 19}, "nominal_atomic_percent": {"Al": 10.48, "B": 10.87, "N": 11.62, "O": 49.55, "Si": 11.26, "Zr": 6.21}, "method": "The learned potential PET-MAD-S 1.6 cooled 6 melts of about 101 atoms (starting temperature 4200 to 4400 K) at 110 to 120 K/ps, with its pressure corrected to DFT's, to 45% of their starting temperature, and then to 300 K in a few ps. r²SCAN+rVV10 then relaxed each glass's atoms and volume at 0 K. Springs kept the hot anions from pairing. So fast a quench leaves more disorder than a real glass has, and the composition may really crystallise or unmix. VASP then calculated the cells in r²SCAN+rVV10 at one k-point, without spin. A cell counts as relaxed if no force is over 0.15 eV/Å. A learned potential proposes how the ions follow a strain or a field, and directions in which it slides are pinned. That can leave one cell's modulus a fifth too high. The moduli are Voigt's averages, an upper bound. Neighbours are counted within 1.32 times the cation's usual distance to its three nearest anions, and their means are over the cations. The mean bond length averages each kind of bond's median. The formation energy is from the elements' crystals and molecules, whose runs had their own cutoff and k-meshes, with no correction. The electrons' responses are plain r²SCAN's. The spectrum is of independent electrons on a finer mesh, with the empty bands raised by HSE06's shift. Tauc's line is fitted where α is 30,000 to 200,000 per cm, and no gap is given where it ends well below the cells' lowest transitions. The index is at 633 nm, from ε∞ in a finite field, with that spectrum's dispersion.", "check_against_measurements": {"summary": "Against measurements on dense films and bulk glasses of oxides and oxynitrides, this method's mean error, and its root-mean-square error in a change, were: density 1% low and 5% (45 cases); Young's modulus 18% low and 21% (29 cases); index 1% high and 3% (34 cases); dielectric constant κ 3% low and 37% (76 cases); Tauc gap 13% low and 23% (31 cases, and 1 with no value). Over amorphous materials of all sorts, they were 1% high and 2% for 50 bond lengths, and 1% high and 13% for 53 coordination numbers. No formation energy or thermal conductivity was compared.", "properties": {"density": {"bar": "met", "least_change_taken_as_resolved": "12%"}, "Young's modulus": {"bar": "missed, with an error in a change of 21% (23% among films), against a bar of 11% and 64% for predicting no change", "least_change_taken_as_resolved": "26%"}, "refractive index": {"bar": "missed, with an error in a change of 4.1% among films, against a bar of 3.5% and 19% for predicting no change", "least_change_taken_as_resolved": "7%"}, "dielectric constant κ": {"bar": "missed, with an error in a change of 37% (45% among films), against a bar of 15% and 90% for predicting no change", "least_change_taken_as_resolved": "45%"}, "Tauc gap": {"bar": "missed, with an error in a change of 23%, against a bar of 9% and 39% for predicting no change", "least_change_taken_as_resolved": "26%"}, "mean bond length": {"bar": "missed, with an error in a change of 2.7% among films, against a bar of 2% and 22% for predicting no change", "least_change_taken_as_resolved": "4%"}, "mean coordination number": {"bar": "missed, with an error in a change of 13% (15% among films), against a bar of 10% and 69% for predicting no change", "least_change_taken_as_resolved": "17%"}}}, "caution": "Some of these results are doubtful; see the notes after them.", "density_g_per_cm3": {"mean": 3.005, "standard_error": 0.041, "cells": 6}, "youngs_modulus_gpa": {"mean": 91.837, "standard_error": 2.194, "cells": 6}, "refractive_index": {"mean": 1.753, "standard_error": 0.014, "cells": 4}, "static_dielectric_constant": {"mean": 7.778, "standard_error": 0.201, "cells": 4}, "tauc_gap_ev": {"mean": 4.562, "standard_error": 0.124, "cells": 4}, "mean_coordination": {"mean": 4.038, "standard_error": 0.015, "cells": 6}, "mean_bond_length_angstrom": {"mean": 1.755, "standard_error": 0.003, "cells": 6}, "formation_energy_ev_per_atom": {"mean": -2.605, "standard_error": 0.002, "cells": 6}, "reuss_lower_bound_on_youngs_modulus_gpa": 77.73, "neighbours": {"Al": {"N": {"number": 0.812, "median_distance_angstrom": 1.843}, "O": {"number": 3.391, "median_distance_angstrom": 1.792}}, "B": {"N": {"number": 0.985, "median_distance_angstrom": 1.434}, "O": {"number": 1.924, "median_distance_angstrom": 1.378}}, "N": {"Al": {"number": 0.743, "median_distance_angstrom": 1.843}, "B": {"number": 0.929, "median_distance_angstrom": 1.434}, "Si": {"number": 0.914, "median_distance_angstrom": 1.707}, "Zr": {"number": 0.529, "median_distance_angstrom": 2.202}}, "O": {"Al": {"number": 0.723, "median_distance_angstrom": 1.792}, "B": {"number": 0.423, "median_distance_angstrom": 1.378}, "Si": {"number": 0.693, "median_distance_angstrom": 1.63}, "Zr": {"number": 0.597, "median_distance_angstrom": 2.139}}, "Si": {"N": {"number": 0.941, "median_distance_angstrom": 1.707}, "O": {"number": 3.059, "median_distance_angstrom": 1.63}}, "Zr": {"N": {"number": 1.0, "median_distance_angstrom": 2.202}, "O": {"number": 4.838, "median_distance_angstrom": 2.139}}}, "spectrum": {"note": "Near and below the gap it includes the defect states that so fast a quench leaves.", "photon_energy_ev": [3.6, 4.1, 4.6, 5.1, 5.6, 6.1, 6.6, 7.1, 7.6], "epsilon_2": [0.0, 0.015, 0.056, 0.167, 0.314, 0.605, 0.992, 1.332, 1.883]}, "notes_on_the_results": {"known_limit": "Over the 6 cells of amorphous Si₂₉B₂₈Al₂₇Zr₁₆ oxynitride with 19% N, 9 of the 66 B atoms have only two neighbours. The learned potential's fast quench often leaves such atoms, so boron's coordination here, and the properties that depend on it, needn't be a real glass's.", "remarks": ["HSE06's highest filled and lowest empty levels at Γ, which may be a defect's, lie 4.52, 4.08, 4.07, 4.14 eV apart in the cells. It puts the six levels on each side of the gap 1.08 eV further apart, on average, than r²SCAN does.", "Tauc's line is fitted to the cells' mean r²SCAN spectrum of independent electrons, raised by that much, where α is 30,000 to 200,000 cm⁻¹. α first reaches 10,000 cm⁻¹ at 4.75 eV and 100,000 cm⁻¹ at 6.25 eV.", "The cells' own indices are 1.723, 1.778, 1.734, 1.778, and those cells' mean density is 3.038 g/cm³."]}, "run_times": ["melt and quench on the learned potential PET-MAD-S 1.6 (with VASP's single points, to correct its pressure), 6 runs (98 to 103 atoms): 3,826 to 7,355 s each on 4 vCPUs (AMD EPYC, Intel Xeon).", "r²SCAN+rVV10 relaxation in VASP, 6 runs (98 to 103 atoms): 245 to 731 s each on 16 vCPUs (AMD EPYC, Intel Xeon).", "r²SCAN response to a field in VASP, 4 runs (98 to 103 atoms): 856 to 1,179 s each on 16 vCPUs (AMD EPYC, Intel Xeon).", "r²SCAN+rVV10 force constants in VASP, 4 runs (98 to 103 atoms): 455 to 795 s each on 16 vCPUs (AMD EPYC, Intel Xeon).", "r²SCAN+rVV10 elastic constants in VASP, 6 runs (98 to 103 atoms): 543 to 947 s each on 16 vCPUs (AMD EPYC, Intel Xeon).", "HSE06 levels in VASP, 4 runs (98 to 103 atoms): 120 to 177 s each on 16 vCPUs (AMD EPYC, Intel Xeon).", "r²SCAN optical spectrum in VASP, 4 runs (98 to 103 atoms): 461 to 578 s each on 16 vCPUs (AMD EPYC, Intel Xeon)."]}